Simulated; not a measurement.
{"formula": "SrCa3N", "space_group": "P2_1/c", "property": "Bader charges", "method": {"name": "r²SCAN+rVV10, with Bader's analysis of the density", "program": "our DFT code", "known_error": "In our tests on over 100 crystals, our DFT code's and VASP's mean charges of an element differed by 0.01 e in the median, and by about 0.3 e at most, in perchlorates, where our DFT code's match a calculation with all the electrons."}, "notes": ["A Bader charge is not an oxidation state: in a salt it's usually smaller, and in an alloy it also counts how the atoms share the space.", "Our own script averages the atoms' charges, and gives any maximum of the density on a bond between two like atoms of a non-metal or metalloid to those atoms."], "caution": "Some of these results are doubtful; see the notes after them.", "structure": {"cell": {"a": 11.202, "b": 6.534, "c": 8.824, "beta": 98.52}, "sites": [["Sr", "4e", 0.0773, 0.1786, 0.1874], ["Ca", "4e", 0.2424, 0.6568, 0.0633], ["Ca", "4e", 0.3628, 0.086, 0.9485], ["Ca", "4e", 0.4536, 0.5675, 0.8261], ["N", "4e", 0.4447, 0.7368, 0.5656]], "relaxed_in": "r²SCAN+rVV10", "starting_structure": "a calculated one from the Alexandria database"}, "values": {"mean_charges_e": null}, "ground_state": {"method": "r²SCAN+rVV10", "program": "our DFT code", "energy_above_hull_meV_per_atom": 75, "magnetic_order": "ferromagnetic", "kind_of_order_is_decided_in_this_method": false}, "notes_on_the_results": {"notes": ["A run for this analysis departs from the ground state's: a moment differs by 0.60 μB. So one of the two isn't converged, or they are in different states. For that reason its figures, which follow, don't count as the crystal's values.", "Bader charges, in e, as each element's mean: Sr +0.79 and N −2.14.", "The density has maxima away from the nuclei, whose 0.68 electrons per formula unit belong to no atom.", "Some are so faint that a small change of the density could remove them. Ca has +0.67 e with them and about +0.45 without, so its charge is not settled.", "The atoms' regions have mean volumes, in Å³, of: Sr 35.4, Ca 29.5 and N 23.5. They leave out 8% of the cell, where the density is under 0.001 electrons per bohr³ or belongs to no atom.", "The remaining notes are on the crystal's structure and ground state.", "The magnetic order is undecided, since a rougher run with opposed spins, which are slight within the atomic spheres, ended near or below parallel spins and wasn't followed up. DFT often gives a metal weak moments that the real one lacks, so this one's may not be real."]}, "run_times": {"this_property": ["Our DFT code, r²SCAN+rVV10 single point with Bader charges, 2 runs (20 atoms, 150 k-points, spin-polarised): 5.2 to 5.5 min each on 16 vCPUs (AMD EPYC)."]}}